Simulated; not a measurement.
{"formula": "AgRhAsO6", "space_group": "P-31c", "property": "Bader charges", "method": {"name": "r²SCAN, with Bader's analysis of the density", "program": "our DFT code", "known_error": "In our tests on over 100 crystals, our DFT code's and VASP's mean charges of an element differed by 0.01 e in the median, and by about 0.3 e at most, in perchlorates, where our DFT code's match a calculation with all the electrons."}, "notes": ["A Bader charge is not an oxidation state: in a salt it's usually smaller, and in an alloy it also counts how the atoms share the space.", "Our own script averages the atoms' charges, and gives any maximum of the density on a bond between two like atoms of a non-metal or metalloid to those atoms.", "Electrons between the atoms, as in an electride, count as an atom's unless the density has a maximum there.", "The remaining notes are on the crystal's structure and ground state.", "Without a U, r²SCAN can turn an insulating oxide or halide with moments into a metal.", "r²SCAN can give a metal moments that are too large, or that the real one lacks, and can choose the wrong order."], "caution": "The crystal's structure or ground state is in some doubt; see the notes after the results.", "values": {"mean_charges_e": {"Ag": 1.17, "Rh": 1.79, "As": 2.81, "O": -0.96}, "mean_basin_volumes_Å3": {"Ag": 14.5, "Rh": 10.3, "As": 6.0, "O": 11.6}}, "structure": {"cell": {"a": 5.011, "c": 9.255}, "sites": [["Ag", "2b", 0, 0, 0], ["Rh", "2c", "1/3", "2/3", 0.25], ["As", "2d", "2/3", "1/3", 0.25], ["O", "12i", 0.0151, 0.3782, 0.6382]], "relaxed_in": "r²SCAN", "starting_structure": "a calculated one from the Alexandria database"}, "ground_state": {"method": "r²SCAN", "program": "our DFT code", "energy_above_hull_meV_per_atom": 103, "magnetic_order": "ferrimagnetic"}, "notes_on_the_results": {"notes": ["The remaining notes are on the crystal's structure and ground state.", "In its magnetic order, a distortion shifts atoms by up to 0.02 Å, which is averaged out in the structure that is given.", "The ground state leaves out spin–orbit coupling, which is strong on Rh, and can change or remove the moments, and with them the order and any gap."]}, "run_times": {"this_property": ["Our DFT code, r²SCAN single point with Bader charges (18 atoms, 600 k-points, spin-polarised): 63 s on 16 vCPUs (AMD EPYC)."]}}